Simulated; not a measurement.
{"formula": "Y4ZnInO", "space_group": "Cmcm", "property": "optical response and colour of a metal", "method": {"name": "r²SCAN", "program": "dft", "known_error": "In our tests on 21 metals, its reflectance near 633 nm missed the measured one by 4 percentage points in the median, but by 19 to 28 in copper, TiN and AuAl₂, and in an earlier test by 38 in VN."}, "notes": ["The spectrum is that of independent particles, without local fields or spin–orbit coupling. The free electrons' damping isn't calculated, but taken as 0.1 eV. The transitions between bands are smeared by 0.1 eV, and their lifetimes, which would smooth peaks and dips, are left out.", "A reflectance is a flat surface's at normal incidence, and the colour is that of its mirror reflection in daylight. They and ε are means over polarisations. The film is free-standing and has that mean ε, and the sunlight is AM1.5G. The sphere is far smaller than the wavelength, and a value for a range is a mean over photon energy.", "The lowest plasmon is taken as the first energy at which ε₁ rises through zero with an ε₂ under 2, or under 5 if that zero is sharp. The strongest peak of energy loss can lie far higher. Over 8 eV ε₁ often grazes zero, so the plasmon can be many eV wide, and another zero could have counted. Its energy hasn't been tested against measurement."], "values": {"unscreened_plasma_energy_of_free_electrons_eV": 1.85, "least_unscreened_plasma_energy_over_polarisations_eV": 1.63, "polarisation_of_plasmon_and_onset": "along b", "lowest_plasmon_eV": 12.37, "interband_onset_eV": null, "reflectance_percent": {"450 nm": 49, "550 nm": 50, "633 nm": 54, "650 nm": 54}, "permittivity_at_633_nm": {"ε1": -3.0, "ε2": 16}, "interband_ε2": {"0.5 eV": 23, "0.75 eV": 37, "1 eV": 39, "1.25 eV": 33, "1.5 eV": 22, "2 eV": 15, "3 eV": 7.1, "5 eV": 4.7}, "plasmonic_quality_−ε1/ε2_at_633_nm": 0.19, "colour_CIELAB": {"L*": 76, "a*": 2, "b*": 3, "C*": 3}, "sunlight_absorbed_by_an_opaque_piece_percent": 46, "daylight_through_a_10_nm_film_percent": 33, "width_of_hyperbolic_range_eV": 0.0, "absorption_of_a_small_sphere_in_water_um2_per_um3": {"400 to 700 nm": 24, "700 to 1350 nm": 5.5}, "mean_interband_ε2_from_800_to_2500_nm": 33}, "structure": {"cell": {"a": 6.524, "b": 15.747, "c": 6.543}, "sites": [["Y", "4c", 0, 0.0678, 0.25], ["Y", "4c", 0, 0.4175, 0.25], ["Y", "8d", 0.25, 0.25, 0], ["Zn", "4c", 0, 0.8788, 0.25], ["In", "4c", 0, 0.6119, 0.25], ["O", "4c", 0, 0.2555, 0.25]], "relaxed_in": "r²SCAN", "starting_structure": "a calculated one from the Alexandria database"}, "ground_state": {"method": "r²SCAN", "program": "dft", "energy_above_hull_meV_per_atom": 93, "magnetic_order": "none"}, "notes_on_the_results": {"notes": ["The free electrons' plasma energy is 1.85 eV (1.6 along a, 2.1 along b and 1.8 along c). The plasmon is given for light polarised along b, where the crystal conducts best. That polarisation's ε₁ first rises through zero at 0.36 eV, but with an ε₂ of 24 that is too damped to count as a plasmon. The lowest zero that is sharp, or has little loss, is the plasmon at 12.37 eV.", "Up to 8 eV, the mean ε₂ of the transitions between bands has local peaks of 40 at 0.9 eV and 6.0 at 5.9 eV. For light polarised along b, the ε₂ of the transitions between bands is already over 1 at 0.3 eV, the lowest energy that is looked at, so no onset is given. A clear window, in which it stays under 1 just above the plasmon, is looked for only where the plasmon lies under 5 eV.", "At 633 nm, depending on the polarisation, it reflects 51% along a, 58% along b and 52% along c, a contrast of 7 points.", "The absorption of a small sphere of it in water has no strong, clear peak between 0.5 and 5 eV, but rises to 66 μm² per μm³ by 5 eV. The sphere's plasmon needs ε₁ near −3.5 and a small ε₂.", "From 4.56 eV to 5.42 eV, ε₁ is negative for one polarisation and positive for another, and that is the widest of several such stretches. But to count as hyperbolic it has to be larger in size than ε₂ in both, and no such range is 0.05 eV wide. Within that stretch it comes nearest at 4.83 eV, where ε is −0.92 + 5.0i along a, 0.81 + 4.2i along b and −0.89 + 4.5i along c."]}, "run_times": {"this_property": ["r²SCAN single point with independent-particle optics (14 atoms, 200 k-points, 100-point k-mesh for the optics, 210 bands, k·p interpolation between the k-points): 2.8 min on 4 vCPUs (Intel Xeon)."]}}